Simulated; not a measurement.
{"formula": "SrMg2Bi2", "space_group": "P-3m1", "property": "a calculation that gave no result", "of": {"calculation": "a search for hops corrected by DFT", "settings": {"ion": "Bi", "by": "vacancy", "directions": 1}}, "method": {"name": "a search for hops corrected by DFT, for the crystal as relaxed in r²SCAN+rVV10", "program": "UPET 0.3.1, and the DFT code"}, "notes": ["The remaining notes are on the crystal's structure and ground state.", "The ground state's two gaps alone don't show whether spin–orbit coupling has inverted the bands.", "Without spin–orbit coupling, the gap in r²SCAN+rVV10 of a compound of Pb, Bi or Po can be far wider than the real one, as it is in PbTe and Bi₂Te₃.", "With spin–orbit coupling a gap in r²SCAN+rVV10 is usually too narrow, unless the bands are inverted, so it needn't be nearer the real one than the gap without."], "structure": {"cell": {"a": 4.798, "c": 7.936}, "sites": [["Sr", "1a", 0, 0, 0], ["Mg", "2d", "1/3", "2/3", 0.3742], ["Bi", "2d", "1/3", "2/3", 0.7467]], "relaxed_in": "r²SCAN+rVV10", "starting_structure": "a calculated one from the Materials Project"}, "ground_state": {"method": "r²SCAN+rVV10", "program": "dft", "energy_above_hull_meV_per_atom": 0, "magnetic_order": "none"}, "notes_on_the_results": {"notes": ["No barrier is given for Bi by vacancies, since DFT didn't settle the saddle in 10 steps from the learned potential's structure. The search ran in the learned potential PET-MAD, in a supercell of 45 atoms that repeats every 11.5 Å, with the crystal's lattice held. The vacancy is made by removing Bi³⁻, against a uniform background charge. A real vacancy may take a lower charge than that. Energies are counted from the vacancy's lowest form, and the potential's values, with the same correction for the cell's size, are in brackets. Those values and all of the potential's other figures below come from structures that the potential relaxed and DFT didn't. The hop calculated in r²SCAN+rVV10 is one of 4.80 Å along a, with its saddle at 2.20 eV (2.44). DFT's steps broke off before they had settled the saddle at 2.20 eV, so that energy is only the last step's, and is no result. The potential's own energies, on structures that it relaxed and DFT didn't, give 2.44 eV. Taken as they stand, DFT's give a path in the ab plane at 2.20 eV, which includes −0.25 eV for the cell's size, from structures that the potential relaxed and DFT didn't. That figure comes from a run that broke down, so it is no result. In the supercell the potential has 2.69 eV for the saddle that limits its own easiest path, and on the same structures, with no atom moved, a second potential, PET-OMat, has 2.42 eV."]}, "run_times": {"this_calculation": ["The learned potential PET-MAD, relaxations and nudged elastic bands for a vacancy's hops, then single points of the smaller cell in PET-OMat (44 atoms, at least 4 paths, minima and saddles relaxed again with 314 atoms): 2.2 min on 16 vCPUs (Intel Xeon).", "The learned potential PET-MAD, finite-difference Hessian to precondition DFT's steps, 2 runs (44 atoms): 20 to 24 s each on 4 vCPUs (AMD EPYC).", "r²SCAN+rVV10 single point, 16 runs (44 atoms, 1 k-point, charged cell): 28 to 56 s each on 4 vCPUs (Intel Xeon), summing to 12 min.", "Together these used 86 vCPU-minutes."]}}